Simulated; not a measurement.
{"formula": "Ca6RuGa2", "space_group": "P-62m", "property": "plasma frequency and Fermi velocity", "method": {"name": "r²SCAN", "program": "The DFT code and BoltzTraP2 26.3.1", "known_error": "In our tests on 28 metals, its plasma frequencies missed the measured ones by 13% in the median and were mostly too high, most of all in the magnets Fe and FeSn, at 1.7 and 2.6 times the measured."}, "notes": ["BoltzTraP2 interpolated the bands from 192 irreducible k-points. The sums over the Fermi surface are at 300 K, without spin–orbit coupling. The plasma frequency is Drude's, unscreened. All electrons are taken to have one mean free path λ, which isn't calculated. Correlations that make electrons heavier are left out.", "These are the figures of the magnetic order that is given, and can change much with that order."], "caution": "The crystal's structure or ground state is in some doubt; see the notes after the results.", "structure": {"cell": {"a": 8.333, "c": 4.176}, "sites": [["Ca", "3f", 0.4046, 0, 0], ["Ca", "3g", 0.7601, 0, 0.5], ["Ru", "1a", 0, 0, 0], ["Ga", "2d", "1/3", "2/3", 0.5]], "relaxed_in": "r²SCAN", "starting_structure": "a calculated one from the Alexandria database"}, "values": {"plasma_frequency_eV": 2.44, "rms_fermi_velocity_1e5_m_per_s": 3.29, "resistivity_times_mean_free_path_1e-16_ohm_m2": 33.8, "lowest_plasma_frequency_eV": 1.38, "highest_plasma_frequency_eV": 3.76, "resistivity_times_mean_free_path_along_best_axis_1e-16_ohm_m2": 18.0, "resistivity_times_mean_free_path_along_worst_axis_1e-16_ohm_m2": 60.4, "spin_polarisation_of_current_percent": 0}, "ground_state": {"method": "r²SCAN", "program": "dft", "energy_above_hull_meV_per_atom": 98, "magnetic_order": "ferromagnetic", "kind_of_order_is_decided_in_this_method": false}, "notes_on_the_results": {"notes": ["The plasma frequency is 1.38 eV in the ab plane and 3.76 along c, with a root mean square of 2.44.", "The resistivity times λ is 60.4 × 10⁻¹⁶ Ω m² in the ab plane and 18.0 along c, with a harmonic mean of 33.8.", "The mean plasma frequency is 1.73 eV for the majority spin and 1.73 eV for the minority spin, which add in squares. In these sums the two spins have 0.27 and 0.31 states per eV and atom, with root-mean-square velocities of 3.41 and 3.18 × 10⁵ m/s. With one relaxation time, the current's spin polarisation is 0%.", "The remaining notes are on the crystal's structure and ground state.", "The magnetic order is undecided, since the lowest states are too close to rank with confidence. DFT often gives a metal weak moments that the real one lacks, so this one's may not be real."]}, "run_times": {"this_property": ["r²SCAN single point with band energies, 5 runs (9 atoms, 432 k-points, spin-polarised): from 33 s (bands at 42 k-points) to 72 s (bands at 320 k-points) on 16 vCPUs (AMD EPYC), summing to 3.6 min.", "BoltzTraP2, band interpolation and Boltzmann transport, 3 runs (9 atoms, 10 bands): from 4 s (42 irreducible k-points) to 5 s (192 irreducible k-points) on 4 vCPUs (Intel Xeon), summing to 14 s.", "Together these used 59 vCPU-minutes."]}}